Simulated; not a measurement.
{"formula": "KZnF3", "space_group": "Pm-3m", "property": "the electronic and static permittivities, Born charges and optical vibrations at Γ", "method": {"name": "a repeat of the dielectric response, starting from the crystal as relaxed in r²SCAN", "program": "VASP 6.6.1", "run_in": "r²SCAN", "the_first_calculation_was_run_in": "r²SCAN", "as_run": ["VASP calculated the response to a field from finite fields, and the vibrations at Γ from displacements in r²SCAN, for the crystal as our DFT code relaxed it."], "by_quantity": ["birefringence: r²SCAN, of the electrons alone, at long wavelengths; in size", "refractive index: r²SCAN, of the electrons alone, at long wavelengths"], "the_first_calculation_in_general": "Perturbation theory gives the electronic permittivity and, except in most magnets, the Born charges. Where it can't take the ground state's functional, another stands in. Harmonic vibrations give the ions' part. Against measurements, r²SCAN's electronic permittivity was typically 5% off (HSE06's 2%), at worst 31% high or 66% low, and the top frequency 3%. Across 120 crystals, r²SCAN's static permittivity was typically 4% off below 20, and 21% above. Our DFT code gives the electrons' response and force constants. A repeat uses VASP. Our own scripts take slopes where runs give only forces or Berry phases, impose symmetry and sum rules, find the modes, and apply Gonze and Lee's formulas.", "caveats": ["VASP's response to a field is on a fixed k-mesh, and unlike our DFT code's has no test of its own error."]}, "notes": ["VASP calculated the response to a field from finite fields, and the vibrations at Γ from displacements in r²SCAN, for the crystal as our DFT code relaxed it.", "VASP's response to a field is on a fixed k-mesh, and unlike our DFT code's has no test of its own error. We set its finite fields up to 2.5 times as strong as those from which VASP warns of tunnelling."], "structure": {"cell": {"a": 4.046}, "sites": [["K", "1a", 0, 0, 0], ["Zn", "1b", 0.5, 0.5, 0.5], ["F", "3c", 0, 0.5, 0.5]], "relaxed_in": "r²SCAN", "starting_structure": "a measured one from the Crystallography Open Database"}, "values": {"electronic_permittivity": 2.25, "static_permittivity": 8.2, "refractive_index": 1.501, "birefringence": 0, "lowest_optical_vibration_at_Γ_in_cm⁻¹": 131, "highest_vibration_at_Γ_without_the_longitudinal_shift_in_cm⁻¹": 433, "highest_vibration_at_Γ_with_the_longitudinal_shift_in_cm⁻¹": 503}, "notes_on_the_results": {"notes": ["Electronic permittivity ε∞, with the ions held: 2.25. Well below the gap and above the vibrations, the mean gives a refractive index of 1.501.", "Born charges in e, as means over directions: K +1.17, Zn +2.29, F −1.16 (principal values −1.66, −0.90 and −0.90).", "Static permittivity, with the ions free and the cell held: 8.22. Of the 5.96 that the ions add to the mean, 3.33 comes from the vibration at 190 cm⁻¹ (kinetic energy 63% F and 37% Zn), 2.10 from that at 131 cm⁻¹ (76% K, 12% Zn and 12% F) and 0.54 from that at 433 cm⁻¹ (90% F). The polar vibrations' mean frequency, weighted by what each adds and taken over inverse squares, is 166 cm⁻¹.", "Optical vibrations at Γ, without the longitudinal shift, in cm⁻¹: 131* (×3), 159 (×3), 190* (×3), 433* (×3). Those marked * are infrared-active. The lowest one's kinetic energy is 76% K, 12% Zn and 12% F, and the highest one's 90% F. With the field that a long polar wave brings, the highest frequency in any direction is 503 cm⁻¹, and that vibration's kinetic energy is 80% F and 18% Zn."]}, "run_times": {"this_calculation": ["VASP, r²SCAN finite-field permittivity and Born charges with their ground state (5 atoms, 5×5×5 k-mesh): 6.8 min on 16 vCPUs (AMD EPYC).", "VASP, r²SCAN forces in one displaced cell for Γ phonons, 8 runs (5 atoms, 128 k-points): 25 to 40 s each on 16 vCPUs, summing to 4.1 min.", "Together these used 2.9 vCPU-hours."]}}